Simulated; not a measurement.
{"formula": "Sc3Ir", "space_group": "Pnma", "property": "electric field gradients and quadrupole couplings", "method": {"name": "r²SCAN", "program": "dft", "known_error": "These runs use's own PAW data, which differ from the ground state's."}, "notes": ["The gradients are for atoms at rest. Vzz is the tensor's principal value of largest size. A coupling is the size of eQVzz/h, for the isotope's tabulated quadrupole moment Q (Stone, IAEA, INDC(NDS)-0833, 2021). A site's number counts its element's sites in the structure's order.", "Spin–orbit coupling is left out, which can move the gradients at and beside Ir. In our tests it moved some heavy elements' by next to nothing, and Bi's in Bi₂Se₃ by over half."], "caution": "Some of these results are doubtful; see the notes after them.", "structure": {"cell": {"a": 6.754, "b": 8.358, "c": 6.063}, "sites": [["Sc", "4c", 0.0324, 0.25, 0.1023], ["Sc", "8d", 0.1778, 0.0558, 0.6808], ["Ir", "4c", 0.3965, 0.25, 0.9748]], "relaxed_in": "r²SCAN", "starting_structure": "a calculated one, made by putting other elements into a structure from the Materials Project or the Crystallography Open Database and relaxing it with the learned potential PET-OMat"}, "values": {"sites": {"Sc1": {"Vzz_1e21_V_per_m2": -4.19, "asymmetry": 0.32, "isotope": "45Sc", "quadrupole_coupling_size_MHz": 22.3, "highest_NQR_line_MHz": 4.73}, "Sc2": {"Vzz_1e21_V_per_m2": -3.68, "asymmetry": 0.69, "isotope": "45Sc", "quadrupole_coupling_size_MHz": 19.6, "highest_NQR_line_MHz": 3.99}, "Ir": {"Vzz_1e21_V_per_m2": -21.9, "asymmetry": 0.99, "isotope": "191Ir", "quadrupole_coupling_size_MHz": 433, "highest_NQR_line_MHz": 249}}}, "ground_state": {"method": "r²SCAN", "program": "dft", "energy_above_hull_meV_per_atom": 36, "magnetic_order": null}, "notes_on_the_results": {"notes": ["By Löwdin's projections in the DFT code, Ir's d orbitals hold 8.18 electrons, and dxy + dx²−y² − (dxz + dyz)/2 − dz² is 0.00, with z along the axis of Vzz. These counts move charge from anions to cations, so they compare only between sites with like neighbours, and to about 0.03 electron. A positive imbalance makes Vzz more positive, but uneven p orbitals, which aren't counted, often outweigh it.", "The gradient at Ir is less sure than the known error says.", "At Sc1 and Sc2, a coarser mesh of k-points may change the gradient by up to a quarter, or by 0.04 × 10²¹ V/m² where it is small.", "Where the asymmetry is near 1, Vzz's sign and axis say little.", "The remaining notes are on the crystal's structure and ground state.", "Learned potentials relaxed some other structures of this formula and put them higher, and DFT didn't calculate them, so one may still be lower."]}, "run_times": {"this_property": ["r²SCAN single point with electric field gradients (16 atoms, 560 k-points): 2.1 min on 4 vCPUs (Intel Xeon).", "r²SCAN single point with electric field gradients on a coarser k-mesh as a check (16 atoms, 240 k-points): 50 s on 4 vCPUs (Intel Xeon).", "r²SCAN single point (16 atoms, 240 k-points): 34 s on 16 vCPUs (Intel Xeon).", "Together these used 21 vCPU-minutes."]}}